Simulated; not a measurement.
{"formula": "Rh3Te2", "space_group": "Cmcm", "property": "shifts of the vibrations at Γ with pressure", "method": {"name": "harmonic modes at Γ, from force constants by perturbation theory in r²SCAN, in cells with 2% less and more volume, with the shape and atoms relaxed", "program": "The DFT code, with our own scripts for the modes and their slopes", "known_error": "In our only test on a metal, Sb, the slope was nearly twice the measured one, while in 14 insulators without moments, half of 62 measured slopes, all under 10 cm⁻¹ per GPa, were met within 0.4."}, "notes": ["A Grüneisen parameter is −d ln ν/d ln V, and a slope is that times the frequency over the bulk modulus, both at zero pressure and 0 K.", "Under 50 cm⁻¹ neither a Grüneisen parameter nor a slope counts as a value, since a small error in the forces can change them much.", "In our tests, two codes' Grüneisen parameters differed by up to 0.15 for lines above 170 cm⁻¹, and mostly by up to 0.4 for those from 90 to 150, and none under 90 was compared. For a line near 90 cm⁻¹ that pressure softens fast, they were −5.9 and −4.4.", "In our tests on 20 non-magnetic metals in r²SCAN, 1.5 times the k-points along each axis changed the highest line's Grüneisen parameter by 3% or less in 18, and by 10 and 14% in the other two.", "The k-points can move a metal's low modes far: in our tests a denser mesh raised one by half in one metal, and made a large imaginary one real in another.", "The values leave out spin–orbit coupling.", "The remaining notes are on the crystal's structure and ground state.", "A real form can lie above another if it is made at high pressure or temperature. DFT can also misrank two forms, as r²SCAN puts rutile above anatase, and hcp Co above bcc."], "caution": "Some of these results are doubtful; see the notes after them.", "structure": {"cell": {"a": 3.705, "b": 12.541, "c": 7.763}, "sites": [["Rh", "4c", 0, 0.4635, 0.25], ["Rh", "8f", 0, 0.3391, 0.5599], ["Te", "4a", 0, 0, 0], ["Te", "4c", 0, 0.2535, 0.25]], "relaxed_in": "r²SCAN", "starting_structure": "a measured one from the Crystallography Open Database"}, "values": {"highest_mode_slope_cm-1_per_GPa": 3.3, "highest_mode_gruneisen_parameter": 2.45, "least_gruneisen_parameter_of_modes_from_50_cm-1": 1.7, "modes": [{"frequency_cm-1": 44, "symmetry": "B3u", "allowed_in": "infrared", "gruneisen_parameter": null, "slope_cm-1_per_GPa": null, "kinetic_energy_and_motion": "Rh 81%, Te 19%"}, {"frequency_cm-1": 76, "symmetry": "B1g", "allowed_in": "Raman", "gruneisen_parameter": 2.6, "slope_cm-1_per_GPa": 1.2, "kinetic_energy_and_motion": "Rh 53%, Te 47%"}, {"frequency_cm-1": 78, "symmetry": "Au", "allowed_in": "neither Raman nor infrared", "gruneisen_parameter": 3.8, "slope_cm-1_per_GPa": 1.9, "kinetic_energy_and_motion": "Rh 90%"}, {"frequency_cm-1": 82, "symmetry": "B1u", "allowed_in": "infrared", "gruneisen_parameter": 2.0, "slope_cm-1_per_GPa": 1.0, "kinetic_energy_and_motion": "Rh 67%, Te 33%"}, {"frequency_cm-1": 98, "symmetry": "B1u", "allowed_in": "infrared", "gruneisen_parameter": 1.7, "slope_cm-1_per_GPa": 1.0, "kinetic_energy_and_motion": "Te 77%, Rh 23%"}, {"frequency_cm-1": 108, "symmetry": "B1g", "allowed_in": "Raman", "gruneisen_parameter": 2.0, "slope_cm-1_per_GPa": 1.4, "kinetic_energy_and_motion": "Rh 99%"}, {"frequency_cm-1": 108, "symmetry": "B3g", "allowed_in": "Raman", "gruneisen_parameter": 2.9, "slope_cm-1_per_GPa": 2.0, "kinetic_energy_and_motion": "Rh 100%"}, {"frequency_cm-1": 115, "symmetry": "Ag", "allowed_in": "Raman", "gruneisen_parameter": 1.9, "slope_cm-1_per_GPa": 1.4, "kinetic_energy_and_motion": "Rh 67%, Te 33%"}, {"frequency_cm-1": 125, "symmetry": "B1u", "allowed_in": "infrared", "gruneisen_parameter": 4.0, "slope_cm-1_per_GPa": 3.2, "kinetic_energy_and_motion": "Te 69%, Rh 31%; stretches Rh–Te"}, {"frequency_cm-1": 125, "symmetry": "B2g", "allowed_in": "Raman", "gruneisen_parameter": 3.4, "slope_cm-1_per_GPa": 2.6, "kinetic_energy_and_motion": "Rh 100%"}, {"frequency_cm-1": 126, "symmetry": "Au", "allowed_in": "neither Raman nor infrared", "gruneisen_parameter": 4.3, "slope_cm-1_per_GPa": 3.4, "kinetic_energy_and_motion": "Te 90%; stretches Rh–Te"}, {"frequency_cm-1": 126, "symmetry": "B2u", "allowed_in": "infrared", "gruneisen_parameter": 3.1, "slope_cm-1_per_GPa": 2.5, "kinetic_energy_and_motion": "Te 66%, Rh 34%"}, {"frequency_cm-1": 137, "symmetry": "Ag", "allowed_in": "Raman", "gruneisen_parameter": 1.8, "slope_cm-1_per_GPa": 1.6, "kinetic_energy_and_motion": "Rh 70%, Te 30%"}, {"frequency_cm-1": 137, "symmetry": "B3u", "allowed_in": "infrared", "gruneisen_parameter": 3.7, "slope_cm-1_per_GPa": 3.2, "kinetic_energy_and_motion": "Te 74%, Rh 26%; stretches Rh–Te"}, {"frequency_cm-1": 148, "symmetry": "B3g", "allowed_in": "Raman", "gruneisen_parameter": 2.5, "slope_cm-1_per_GPa": 2.3, "kinetic_energy_and_motion": "Rh 80%, Te 20%"}, {"frequency_cm-1": 151, "symmetry": "B2u", "allowed_in": "infrared", "gruneisen_parameter": 2.6, "slope_cm-1_per_GPa": 2.5, "kinetic_energy_and_motion": "Te 52%, Rh 48%"}, {"frequency_cm-1": 156, "symmetry": "B1u", "allowed_in": "infrared", "gruneisen_parameter": 3.0, "slope_cm-1_per_GPa": 3.0, "kinetic_energy_and_motion": "Rh 71%, Te 29%; stretches Rh–Te"}, {"frequency_cm-1": 157, "symmetry": "B2u", "allowed_in": "infrared", "gruneisen_parameter": 2.5, "slope_cm-1_per_GPa": 2.4, "kinetic_energy_and_motion": "Rh 53%, Te 47%"}, {"frequency_cm-1": 159, "symmetry": "Ag", "allowed_in": "Raman", "gruneisen_parameter": 3.0, "slope_cm-1_per_GPa": 3.0, "kinetic_energy_and_motion": "Rh 92%"}, {"frequency_cm-1": 167, "symmetry": "B3g", "allowed_in": "Raman", "gruneisen_parameter": 2.7, "slope_cm-1_per_GPa": 2.8, "kinetic_energy_and_motion": "Rh 100%"}, {"frequency_cm-1": 176, "symmetry": "B3u", "allowed_in": "infrared", "gruneisen_parameter": 2.26, "slope_cm-1_per_GPa": 2.5, "kinetic_energy_and_motion": "Te 61%, Rh 39%; stretches Rh–Te"}, {"frequency_cm-1": 180, "symmetry": "B1g", "allowed_in": "Raman", "gruneisen_parameter": 2.49, "slope_cm-1_per_GPa": 2.8, "kinetic_energy_and_motion": "Te 52%, Rh 48%; stretches Rh–Te"}, {"frequency_cm-1": 183, "symmetry": "B2u", "allowed_in": "infrared", "gruneisen_parameter": 1.74, "slope_cm-1_per_GPa": 2.0, "kinetic_energy_and_motion": "Rh 53%, Te 47%"}, {"frequency_cm-1": 195, "symmetry": "B2u", "allowed_in": "infrared", "gruneisen_parameter": 1.99, "slope_cm-1_per_GPa": 2.4, "kinetic_energy_and_motion": "Rh 56%, Te 44%"}, {"frequency_cm-1": 198, "symmetry": "B3g", "allowed_in": "Raman", "gruneisen_parameter": 2.27, "slope_cm-1_per_GPa": 2.8, "kinetic_energy_and_motion": "Te 79%, Rh 21%; stretches Rh–Te"}, {"frequency_cm-1": 205, "symmetry": "B1u", "allowed_in": "infrared", "gruneisen_parameter": 2.49, "slope_cm-1_per_GPa": 3.2, "kinetic_energy_and_motion": "Rh 53%, Te 47%; stretches Rh–Te"}, {"frequency_cm-1": 212, "symmetry": "Ag", "allowed_in": "Raman", "gruneisen_parameter": 2.45, "slope_cm-1_per_GPa": 3.3, "kinetic_energy_and_motion": "Rh 72%, Te 28%; stretches Rh–Te"}], "bulk_modulus_GPa": 159, "percent_change_of_axes_for_1_percent_of_volume": {"a": 0.43, "b": 0.4, "c": 0.16}}, "ground_state": {"method": "r²SCAN", "program": "dft", "energy_above_hull_meV_per_atom": 36, "magnetic_order": "none"}, "notes_on_the_results": {"notes": ["If it's really a metal, free electrons largely hide the infrared lines.", "A separate calculation of its harmonic spectrum, by frozen waves, found no imaginary mode at its own wavevectors.", "The remaining notes are on the crystal's structure and ground state.", "Another structure of this formula, one from Alexandria in space group P2_1/m, lies 26 meV per atom below the crystal."]}, "run_times": {"this_property": ["r²SCAN relaxation in a fixed cell, 8 runs (10 atoms, 540 k-points): from 12 s (2 steps) to 59 s (4 steps) on 16 vCPUs, summing to 3.5 min.", "r²SCAN DFPT Γ-point phonons with their ground state, 3 runs (10 atoms, 540 k-points): 19 to 44 min each on 16 vCPUs, summing to 98 min.", "Together these used 27 vCPU-hours."]}}